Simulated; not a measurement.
{"formula": "SrS", "space_group": "Fm-3m", "property": "point defect", "of": {"defect": "N on S's site"}, "method": {"name": "HSE06 supercell at one k-point, with the atoms held where r²SCAN+rVV10 left them after a search in PBEsol, and corrected for its size, with a higher spin's energy counted from its closed shell's by a second code", "program": "VASP 6.6.1, with our DFT code for the band gap and the permittivities, our DFT code for the energy of a higher spin against its closed shell, and pydefect 0.10.1 for the correction", "known_error": "Only two deep acceptors' levels were checked, which were 0.06 and 0.13 eV deeper than measured. None of those checks against measurement had a state whose energy was counted from its closed shell's by a second code, as one is here."}, "notes": ["Charges from +3 to −1 were calculated, in a supercell of 54 atoms whose images lie 12.8 Å apart. There, at one mean-value k-point, away from Γ, VASP relaxed 19 defect structures with PBEsol, and then, with r²SCAN+rVV10, the best at each charge that the defect held. A relaxation stops, often at its first step in the second functional, once it is predicted to gain under 4 meV more in the first or 8 meV in the second, and that gain is counted. One that runs out of steps may have up to 50 meV left. The size correction (after Kumagai and Oba) uses a static permittivity of 10.2.", "The remaining notes are on the crystal's structure and ground state.", "The gap in r²SCAN+rVV10 is typically 20 to 30% too narrow, by our tests."], "caution": "Some of these results are doubtful; see the notes after them.", "values": {"host_band_gap_eV": 3.45, "stable_charges": [3, 2, 1, 0, -1], "transition_levels": [{"charges": "+3/+2", "above_valence_band_eV": 0.23, "below_conduction_band_eV": 3.22}, {"charges": "+2/+1", "above_valence_band_eV": 0.86, "below_conduction_band_eV": 2.59}, {"charges": "+1/0", "above_valence_band_eV": 0.89, "below_conduction_band_eV": 2.56}, {"charges": "0/-1", "above_valence_band_eV": 1.89, "below_conduction_band_eV": 1.55}]}, "structure": {"cell": {"a": 6.016}, "sites": [["Sr", "4a", 0, 0, 0], ["S", "4b", 0.5, 0.5, 0.5]], "relaxed_in": "r²SCAN+rVV10", "starting_structure": "a measured one from the Crystallography Open Database"}, "ground_state": {"method": "r²SCAN+rVV10", "program": "our DFT code", "energy_above_hull_meV_per_atom": 0, "magnetic_order": "none"}, "notes_on_the_results": {"notes": ["VASP then ran HSE06 on five of the defect's structures and on the perfect cell, with the atoms held. Those are the states that were stable in r²SCAN or might become so, and the hybrid hasn't tested any other charge. The valence-band top is the perfect cell's highest level, moved by r²SCAN's step from its k-point to the true top, and the gap of 3.4 eV is HSE06's by our DFT code.", "As the Fermi level rises through the gap, the defect's charge goes from +3 to +2, then +1, then 0, then −1. (+3/+2) lies 0.23 eV above the valence-band top and 3.22 eV below the conduction-band bottom. (+2/+1) lies 0.86 eV above the valence-band top and 2.59 eV below the conduction-band bottom. (+1/0) lies 0.89 eV above the valence-band top and 2.56 eV below the conduction-band bottom. (0/−1) lies 1.89 eV above the valence-band top and 1.55 eV below the conduction-band bottom.", "At a charge of −1, it has 6 Sr at 2.74 Å, where S had 6 Sr at 3.01 Å. At a charge of 0, with one unpaired electron and 94% of the atoms' spin on one N, it has 6 Sr at 2.86 to 2.90 Å, where S had 6 Sr at 3.01 Å. At a charge of +1, with two unpaired electrons and 93% of the atoms' spin on one N, it has 6 Sr at 3.03 to 3.10 Å, where S had 6 Sr at 3.01 Å. At a charge of +2, with one unpaired electron and 77% of the atoms' spin on one N, it has 1 S at 1.67 Å and 2 Sr at 2.44 Å, where S had 6 Sr at 3.01 Å (of which 4 Sr are now 3.73 to 5.16 Å away), and lies 2.4 Å off the site. At a charge of +3, with two unpaired electrons and 82% of the atoms' spin on one N and one S, it has 1 S at 1.58 Å and 2 Sr at 2.55 Å, where S had 6 Sr at 3.01 Å (of which 4 Sr are now 4.10 to 5.62 Å away), and lies 2.9 Å off the site.", "Where a closed shell's last filled and first empty orbitals lay close in energy and were at least partly localised, our DFT code relaxed it in r²SCAN+rVV10 both without spin and as a triplet. For the charge of +3, where they lay 0.11 eV apart, the triplet was then relaxed in VASP too, and there it lies 0.63 eV lower than the closed shell, and so takes its place. Our DFT code then ran HSE06 on both spins, each held at its own structure in r²SCAN+rVV10. The higher spin's energy is VASP's for the closed shell plus our DFT code's difference, and its atoms' spins are our DFT code's, by Hirshfeld's partition. In HSE06 the triplet at +3 is 0.67 eV lower than the closed shell, and takes its place. No state with opposed spins and no net moment was sought.", "At a charge of +3, HSE06 leaves a force of 0.8 eV/Å, net of any in the perfect cell, on an atom, so that state might gain up to some tenths of an eV by relaxing.", "That near the valence-band top, and at so high a charge, (+3/+2) may not lie in the gap at all, given the error of the correction for the cell's size.", "Each charge's spin was chosen at a k-point that splits degenerate levels, and in PBEsol unless another came close there or a triplet was run as above, so a higher one may be the true one. At a charge of +2 and +3 it has moved so far that it is really an interstitial beside a vacancy. Only the nearest neighbours are listed, so longer bonds may be left out.", "The charge +1 is stable by only 0.02 eV, which is within this method's error, so it may not be stable at all. HSE06 often makes so wide a gap too narrow, by a few tenths of an eV or, in the widest, by over 2 eV, so levels may lie further from one edge or both than is given, and one just inside the true gap may be missed."]}, "run_times": {"this_property": ["Our DFT code, r²SCAN single point, 2 runs (2 atoms): 4 s (9×9×9 k-mesh) and 6 s (6×6×6 k-mesh) on 4 vCPUs (AMD EPYC).", "Our DFT code, r²SCAN single point with band energies, 3 runs (2 atoms): from 4 s (6×6×6 k-mesh, bands at 46 k-points) to 4 s (7×7×7 k-mesh, bands at 4 k-points) on 4 vCPUs (AMD EPYC), summing to 12 s.", "Our DFT code, HSE06 single point (2 atoms, 6×6×6 k-mesh): 4 s on 16 vCPUs (AMD EPYC).", "Our DFT code, r²SCAN DFPT Γ-point phonons, permittivity and Born charges with their ground state (2 atoms, 6×6×6 k-mesh, further k-points of its own for the field's response): 7 s on 4 vCPUs (AMD EPYC).", "pydefect, finite-size charge corrections, 28 runs: 2 to 5 s each on 4 vCPUs, summing to 67 s.", "Our DFT code, r²SCAN+rVV10 relaxation of a supercell's atoms, to compare its spins, 2 runs (54 atoms, 1 k-point): 2.4 min (3 steps) and 6.0 min (spin-polarised, 4 steps) on 4 vCPUs (Intel Xeon).", "Our DFT code, HSE06 single point of a supercell, to compare its spins, 2 runs (54 atoms, 1 k-point): 8.3 min and 12 min (spin-polarised) on 4 vCPUs (Intel Xeon).", "Its runs, timed or not, include those on the perfect crystal, and the semilocal search for the defect's structures."]}}